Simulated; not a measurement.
{"formula": "YbRh2Ge2", "space_group": "I4/mmm", "property": "electric field gradients and quadrupole couplings", "method": {"name": "r²SCAN", "program": "dft", "known_error": "In our tests on 74 crystals, 83 quadrupole couplings of various elements lay typically 10% from the measured ones, and within 25% four times in five, though small ones can be far off."}, "notes": ["The gradients are for atoms at rest. Vzz is the tensor's principal value of largest size. A coupling is the size of eQVzz/h, for the isotope's tabulated quadrupole moment Q (Stone, IAEA, INDC(NDS)-0833, 2021).", "Spin–orbit coupling is left out, which can move the gradients at and beside Yb. In our tests it moved some heavy elements' by next to nothing, and Bi's in Bi₂Se₃ by over half.", "The remaining notes are on the crystal's structure and ground state.", "r²SCAN binds trivalent Yb too weakly, by about 0.6 eV for each Yb atom beyond its usual error, and divalent YbCl₂ by 0.4, in our tests against measurement. It also puts Yb's filled 4f levels too high, which narrows the gap of a compound of divalent Yb or closes it."], "caution": "Some of these results are doubtful; see the notes after them.", "values": {"sites": {"Yb": {"Vzz_1e21_V_per_m2": null}, "Rh": {"Vzz_1e21_V_per_m2": -0.55, "asymmetry": 0.0}, "Ge": {"Vzz_1e21_V_per_m2": 3.78, "asymmetry": 0.0, "Vzz_axis": "along c (towards a neighbouring Ge)", "isotope": "73Ge", "quadrupole_coupling_size_MHz": 17.9, "highest_NQR_line_MHz": 2.98}}}, "structure": {"cell": {"a": 4.118, "c": 10.319}, "sites": [["Yb", "2a", 0, 0, 0], ["Rh", "4d", 0, 0.5, 0.25], ["Ge", "4e", 0, 0, 0.3761]], "relaxed_in": "r²SCAN", "starting_structure": "a calculated one from the Materials Project"}, "ground_state": {"method": "r²SCAN", "program": "dft", "energy_above_hull_meV_per_atom": 0, "magnetic_order": "none"}, "notes_on_the_results": {"notes": ["In 10²¹ V/m², Vzz comes out as −10.5 (asymmetry 0.00) at Yb. That isn't given as a value, since the f shell may be partly filled, and this calculation can't be relied on for which of its orbitals are filled.", "By Löwdin's projections, Ge's p orbital along the axis of Vzz holds 0.88 electrons, and the two across it 0.99 each on average. These counts move charge from anions to cations, so they compare only between sites with like neighbours, and to about 0.03 electron. In our tests an imbalance of under 0.2 electron followed the gradient poorly.", "At Rh, a coarser mesh of k-points may change the gradient by up to a quarter, or by 0.04 × 10²¹ V/m² where it is small.", "The remaining notes are on the crystal's structure and ground state.", "Spin–orbit coupling takes the ground state's density of states at the Fermi level from 0.49 to 1.03 per eV per atom. So large a change may come from a sharp peak, and is then unreliable."]}, "run_times": {"this_property": ["r²SCAN single point with electric field gradients, 2 runs (5 atoms): 27 s (2,048 k-points) and 41 s (4,608 k-points) on 4 vCPUs (AMD EPYC).", "r²SCAN single point (5 atoms, 972 k-points): 13 s on 4 vCPUs (AMD EPYC).", "Together these used 5.4 vCPU-minutes."]}}